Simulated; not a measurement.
{"formula": "Bi2O2S", "space_group": "Pnnm", "property": "refractive index and optical absorption", "method": {"name": "r²SCAN with spin–orbit coupling, by independent particles, with the shift that would give HSE06's gap without the coupling, and without excitons, local fields or phonons", "program": "dft", "known_error": "In our tests it missed 15 measured gaps of compounds of Tl, Pb or Bi by 0.4 eV on average, mostly too low, and eight refractive indices were 4% too high."}, "notes": ["Each transition is smeared by 0.1 eV, which limits how well an onset is placed.", "The remaining notes are on the crystal's structure and ground state.", "Without spin–orbit coupling, the gap in r²SCAN of a compound of Pb, Bi or Po can be far wider than the real one, as it is in PbTe and Bi₂Te₃.", "With spin–orbit coupling a gap in r²SCAN is usually too narrow, so it needn't be nearer the real one than the gap without."], "caution": "Some of these results are doubtful; see the notes after them.", "structure": {"cell": {"a": 3.92, "b": 11.965, "c": 3.849}, "sites": [["Bi", "4g", 0.1111, 0.3556, 0], ["O", "4g", 0.4232, 0.7486, 0], ["S", "2a", 0, 0, 0]], "relaxed_in": "r²SCAN", "starting_structure": "a calculated one from the Materials Project"}, "values": {"refractive_index_at_long_wavelengths": 3.11, "electronic_permittivity": 9.67, "refractive_index_at_589_nm": 3.68, "refractive_index_at_589_nm_by_polarisation": {"along a": 3.72, "along b": 3.38, "along c": 3.92}, "birefringence_at_long_wavelengths": 0.28, "birefringence_at_589_nm": 0.544, "abbe_number": null, "onset_of_direct_absorption_at_1_per_μm_eV": 2.1, "onset_above_band_gap_eV": 0.82, "onset_of_direct_absorption_at_10_per_μm_eV": 2.48, "direct_absorption_at_589_nm_per_μm": 1.0, "efficiency_of_an_ideal_solar_cell_0.5_μm_thick_by_direct_absorption_percent": 13.6}, "ground_state": {"method": "r²SCAN", "program": "dft", "energy_above_hull_meV_per_atom": 0, "magnetic_order": "none"}, "notes_on_the_results": {"notes": ["Every transition is moved up by 0.39 eV, which without the coupling would make the least direct gap 2.04 eV, as in HSE06. The coupling narrows r²SCAN's least direct gap by 0.31 eV, to 1.33 eV, which the shift makes 1.73 eV. It narrows r²SCAN's band gap by 0.30 eV, and the same change turns the 1.58 eV in HSE06 into 1.27 eV.", "Direct absorption that is under 1 per μm, but can still matter in a thick piece, begins at the least direct gap of 1.73 eV.", "Some polarisation reaches 1 per μm at 1.92 eV, and at 2.19 eV all of them do, a spread of 0.27 eV. By axis, it is first reached at 1.92 eV along a, 2.18 eV along b and 2.19 eV along c.", "Up to 9 eV, the mean ε₂, smoothed, has a peak of 15 at 4.1 eV.", "Light of 589 nm lies above the direct gap, so the index there is the real part of a complex one, which we haven't tested and which can change fast with the wavelength. The mean index rises by 0.6138 from 656 to 486 nm, for an Abbe number of 4.4, which doesn't count, since the crystal absorbs at or near those wavelengths.", "Sunlight (AM1.5G) offers 36.6 mA/cm² above the band gap of 1.27 eV, of which a film 500 nm thick on a mirror, with no reflection at its front, absorbs 15.4. With only the radiative loss of a perfect absorber with that gap, a film's efficiency would be 13.6%. That counts only direct absorption. With so indirect a gap a real film also absorbs with a phonon's help, as silicon does, and could be far more efficient.", "Without the coupling, by the same functional and shift, absorption would reach 1 per μm at 2.59 eV, which is 1.01 eV above its band gap of 1.58 eV; the spread between polarisations would be 0.26 eV; at 589 nm the absorption would be 0.27 per μm and the index 3.28; a film's efficiency would be 9.1%."]}, "run_times": {"this_property": ["r²SCAN single point, 2 runs (10 atoms): 6 s (50 k-points) and 9 s (196 k-points) on 4 vCPUs (Intel Xeon).", "HSE06 single point with band energies (10 atoms, 96 k-points, bands at 1 k-point): 72 s on 16 vCPUs (Intel Xeon).", "r²SCAN+SOC single point with band energies (10 atoms, 50 k-points, with a search for the band edges): 2.3 min on 16 vCPUs (Intel Xeon).", "r²SCAN+SOC single point with independent-particle optics (10 atoms, 243 k-points, 1,944-point k-mesh for the optics, 74 empty bands): 19 min on 16 vCPUs (AMD EPYC).", "r²SCAN single point with independent-particle optics (10 atoms, 243 k-points, 1,944-point k-mesh for the optics, 37 empty bands): 1.8 min on 16 vCPUs (Intel Xeon).", "r²SCAN single point with independent-particle optics (10 atoms, 100 k-points, 37 empty bands): 99 s on 4 vCPUs (AMD EPYC).", "Together these used 6.5 vCPU-hours."]}}